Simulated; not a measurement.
{"material": "Pnma CaZrO₃(010) on Fm-3m Au(100)", "what": "A dielectric film's permittivity, and the inverse capacitance of its ideal interface, calculated in r²SCAN+rVV10", "check_against_measurements": "The interface capacitance from this method failed its check against measurements, so it is only an ideal, abrupt interface's and shouldn't be taken for a real device's. On six measured capacitors it did worse than guessing, being about 60 m²/F too low for two of amorphous Al₂O₃, for which sapphire stood in, and from 7 too low to 9 too high for the others. The permittivities were far better than guessing, but also missed the bars that were set beforehand: the static one through a few crystals with soft modes, and the electronic one narrowly.", "cell": {"method": "Both lattices are from r²SCAN+rVV10 in VASP, and the electrode is strained to fit the film. This is the pair's smallest fit, whose faces needn't be those that would grow. The learned potential PET-MAD, with D3's dispersion, relaxed 32 placings and chose the endings and how the two lie. r²SCAN+rVV10 in our DFT code then relaxed the stack to 0.01 eV/Å, within any symmetry that it nearly had, and with the electrode's last 3 Å held where that potential left it. The DFT runs have no spin. It wasn't searched for unstable modes, and nothing tests whether the two would react.", "film": {"bulk_lattice_lengths_A": [5.766, 7.999, 5.572], "atoms": 70, "thickness_between_outer_atoms_A": 26.2, "plane_at_the_interface_before_relaxing": "2 Zr and 2 O"}, "electrode": {"bulk_lattice_lengths_A": [4.112, 4.112, 4.112], "atoms": 20, "thickness_between_outer_atoms_A": 8.5, "plane_at_the_interface_before_relaxing": "4 Au", "strain_in_the_plane": "−0.9% and −4.2%"}, "shortest_distance_across": "2.33 Å, from the electrode's Au to the film's O"}, "definitions": "The permittivity is along the film's normal. For a film of thickness t, 1/C per area is t/(ε ε₀) plus this one interface's inverse capacitance, and a capacitor's other interface adds its own. t counts from where the film would begin if all its atoms had the density of its middle, and each Å by which that plane is moved into the film adds 11.29/ε m²/F. A negative value only means that the film acts thinner than t. The added oxide thickness is the same quantity in Å of SiO₂. The electrode's imperfect screening is included. A small part of that, the Fermi level's rise within its bands, was worked out from its levels outside the program. Here t counts from 1.37 Å above the electrode's highest atom. Our DFT code's own output counts t from the input's dielectric_boundary, midway between the two sides, and lacks that small part, so it prints another value.", "with_relaxed_ions": {"method": "r²SCAN+rVV10, on 5×5 k-points with 0.15 eV of Gaussian smearing. A charged sheet over the film draws in 3×10¹² electrons per cm², and the values come from a straight line through the potential's change in the film. The ions relax in its field, at 0 K, with the film free along its normal and in shear but clamped in its plane. Constant forces cancel those that the first relaxation left.", "program": "Our DFT code (PAW, 500 eV)", "known_error": "The permittivity was a median of 4% from measurements at room temperature, on 39 crystals, but four of the five measured above 30 came out 18 to 110% too high. The inverse capacitance failed its check, and in trials on about 40 stacks a thicker film, a tighter relaxation or an electrode's finer k-mesh moved it by up to 0.8 m²/F, but for one that then fell into another structure.", "warnings": ["Some of these results are doubtful; see the notes after them."], "errors_from_the_lines_bend_and_any_leak_alone": {"permittivity": 0.4, "inverse_capacitance_m2_per_F": 0.03}, "static_permittivity": 47.0, "inverse_interface_capacitance_m2_per_F": 0.3, "added_oxide_thickness_A": 0.1, "notes_on_the_results": {"warnings": ["So high a permittivity rests on a soft mode, and is very sensitive to the lattice and the temperature."]}}, "with_frozen_ions": {"method": "r²SCAN+rVV10, on 5×5 k-points with 0.15 eV of Gaussian smearing. A charged sheet over the film draws in 3×10¹² electrons per cm², and the values come from a straight line through the potential's change in the film. The ions are frozen.", "program": "Our DFT code (PAW, 500 eV)", "known_error": "The permittivity was 5% too high on average, against 36 measured crystals. This inverse capacitance wasn't compared with measurements. A k-mesh twice as fine moved it by up to 0.3 m²/F on ten electrodes. VASP repeated it within 0.5 on five of the six stacks that had a value in both codes.", "errors_from_the_lines_bend_and_any_leak_alone": {"permittivity": 0.007, "inverse_capacitance_m2_per_F": 0.06}, "electronic_permittivity": 4.23, "inverse_interface_capacitance_m2_per_F": -0.7, "added_oxide_thickness_A": -0.2}, "bulk_crystal": {"method": "The dielectric response of the film's bulk crystal in r²SCAN+rVV10, along the film's normal, at 0 K and in a fixed cell", "program": "our DFT code", "known_error": "Against measurements, the electronic value was 5% too high on average (41 crystals). The static one was a median of 5% off (43), but up to 60% too high where a mode is soft, and over three times too high in rutile.", "warnings": ["Some of these results are doubtful; see the notes after them."], "pressure_at_this_lattice_GPa": -0.7, "static_permittivity": 49.4, "electronic_permittivity": 4.23, "notes_on_the_results": {"warnings": ["The static dielectric tensor may be off by 0.2% because a polar mode is soft. Rerun with .accuracy('high') and without any SCF tolerance, then compare the two tensors."]}}, "structure": {"about": "As relaxed above. The first 70 atoms are the film's.", "cell_in_the_plane_A": [[5.572, 0.0], [0.0, 5.766]], "symbols": "Ca Ca O O O O Zr Zr O O Ca Ca O O O O Zr Zr O O Ca Ca O O O O Zr Zr O O Ca Ca O O O O Zr Zr O O Ca Ca O O O O Zr Zr O O Ca Ca O O O O Zr Zr O O Ca Ca O O O O Zr Zr O O Au Au Au Au Au Au Au Au Au Au Au Au Au Au Au Au Au Au Au Au", "positions_A": "2.92 0.33 42.82; 5.43 3.22 42.82; 3.33 2.56 43.00; 5.02 5.44 43.00; 1.04 1.74 41.49; 1.73 4.63 41.49; 0.01 -0.01 41.07; 2.76 2.87 41.07; 4.53 3.93 40.64; 3.82 1.05 40.64; 2.85 5.44 39.02; 5.50 2.55 39.02; 2.18 3.10 39.03; 0.59 0.22 39.03; 3.88 1.13 37.51; 4.47 4.01 37.51; 2.78 2.86 37.04; 0.00 -0.02 37.04; 1.69 4.59 36.58; 1.09 1.71 36.58; 2.71 0.28 35.04; 0.07 3.16 35.04; 3.39 2.61 35.05; 4.96 5.50 35.05; 1.09 1.70 33.51; 1.68 4.59 33.51; 0.00 -0.03 33.05; 2.78 2.86 33.05; 4.47 4.01 32.59; 3.88 1.12 32.59; 2.86 5.44 31.05; 5.49 2.55 31.05; 2.18 3.10 31.05; 0.60 0.21 31.05; 3.88 1.12 29.52; 4.47 4.01 29.52; 2.78 2.85 29.06; 0.00 -0.03 29.06; 1.68 4.58 28.60; 1.09 1.70 28.60; 2.70 0.27 27.06; 0.07 3.15 27.06; 3.39 2.61 27.06; 4.96 5.49 27.06; 1.10 1.69 25.53; 1.68 4.58 25.53; 0.00 -0.03 25.07; 2.78 2.85 25.07; 4.47 4.00 24.60; 3.88 1.12 24.60; 2.87 5.43 23.06; 5.48 2.55 23.06; 2.17 3.09 23.07; 0.61 0.21 23.07; 3.89 1.13 21.53; 4.46 4.01 21.53; 2.77 2.84 21.09; 0.01 5.72 21.09; 1.70 4.59 20.64; 1.08 1.71 20.64; 2.71 0.22 19.02; 0.07 3.10 19.02; 3.36 2.62 19.07; 4.99 5.50 19.07; 1.19 1.54 17.63; 1.59 4.42 17.63; 5.56 5.72 17.13; 2.79 2.84 17.13; 4.48 3.94 16.83; 3.87 1.06 16.83; 4.17 1.11 6.00; 5.57 5.44 8.14; 4.17 1.12 10.25; 5.56 5.46 12.41; 4.13 1.14 14.52; 1.39 1.11 6.00; 2.78 5.44 8.14; 1.39 1.12 10.28; 2.79 5.46 12.39; 1.35 1.15 14.51; 4.17 4.00 6.00; 5.57 2.55 8.14; 4.18 4.01 10.25; 5.56 2.58 12.39; 4.22 4.03 14.52; 1.39 4.00 6.00; 2.78 2.55 8.14; 1.39 4.01 10.28; 2.79 2.58 12.41; 1.43 4.04 14.51"}, "run_times": ["structure search with the learned potential PET-MAD and D3 (90 atoms): 240 s on 16 vCPUs (AMD EPYC).", "r²SCAN+rVV10 relaxation of the stack in our DFT code (90 atoms): 268 s on 16 vCPUs (AMD EPYC).", "r²SCAN+rVV10 gating of the stack with frozen ions in our DFT code (90 atoms): 443 s on 16 vCPUs (AMD EPYC).", "r²SCAN+rVV10 gating of the stack with relaxed ions in our DFT code (90 atoms): 872 s on 32 vCPUs (AMD EPYC).", "r²SCAN+rVV10 dielectric response of the bulk crystal in our DFT code (20 atoms): 109 s on 16 vCPUs (AMD EPYC)."]}